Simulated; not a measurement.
{"film": "amorphous InGaZnO₄ of low density (5.24 g/cm³)", "defect": "one H in an oxygen vacancy", "series": "Single H atoms in oxygen vacancies in amorphous InGaZnO₄ of low density (5.24 g/cm³), from site to site", "method": "Plane-wave PAW DFT in our DFT code, at the one k-point (¼, ¼, ¼) and at the film's own fixed lattice. r²SCAN found the structures, with the middle of a smooth cutoff at 330 eV in the searches and then at 540 eV. HSE06, DD-PBE0 and HISS are single points at those structures, at 510 eV. DD-PBE0 has 1/ε∞ = 0.307 of exact exchange, by the film's calculated ε∞, and HISS is a double range-separated hybrid. An even number of electrons was relaxed without spin, and then tested for a lower magnetic state in r²SCAN, but in the hybrids only at saddles with a narrow gap. \"HSE06, relaxed\" is no single point, but has each structure converged again in HSE06. At each charge DFT relaxed starting structures about the site, and for a full shell that stayed there a learned potential proposed more. The lowest form at the site was taken, which needn't be the lowest in the cell. Where hops were searched, it then settled, step by step, into any lower minimum that it reaches with its electrons kept, either over less than 0.2 eV or, if that minimum is no hop away, by a way no higher than its lowest hop. Values are for the settled form unless they say otherwise. Only forms with the H on metal were searched, and a hydroxyl beside trapped electrons may lie lower. Further electrons count as the defect's if a metal within 4.2 Å of the H has a good share of them, so their trap may be a new bond beside it. Some starts at −1 moved metals or an O by 1 to 3 Å to make room for one, and how fast such a form arises is unknown. The learned potential followed up only the first round of those starts, and only where that gave a new or lower form. A formation energy has the Fermi level at the conduction edge, counts O from ½O₂ and H from ½H₂ at rest, and has Kumagai and Oba's correction for a charge's images. A level (q/q′) is the Fermi level at which those charges tie. Levels are counted from the same method's conduction edge in the perfect cell, with its atoms at rest, so a negative one is in the gap and a positive one in the band. That edge is at Γ, from a 2×2×2 mesh. Electrons that spread over more than a quarter of the atoms are the band's, and give no value. Atoms' shares and charges, lengths and harmonic wavenumbers are r²SCAN's. A free energy adds the ideal gas and three modes for each atom that comes or goes, and no other change in the film's vibrations or edges. To see whether the glass itself had relaxed, each full shell's form was undone, with any missing O put back in the best of up to 25 holes. A form one hop away wasn't, and may include such a gain. It's the end of one of the lowest few hops, and others may end lower. In, Ga and Zn count as bonded to O within 2.65, 2.35 and 2.5 Å, and to H within 2.45, 2.2 and 2.25. A bond to O is broken or made if it passes that by 0.15 Å on both sides. Coordinates are in Å from the O, the vacant site, the H or the middle of two H.", "film's_making": "The film is modelled by 8 cubic, periodic and stoichiometric cells of 168 atoms, with no surface and no hydrogen of their own. A learned potential cooled each from a melt, at 10 K/ps from 1,900 to 700 K, in a swollen box that it then released, which left it less dense, with wider voids. r²SCAN relaxed the cells to zero pressure, though a cube keeps a shear stress of about 1 GPa, and aged them: it put a vacancy (neutral, and +2) or a proton at each O, or a hydride beside each metal atom, relaxed, undid that and relaxed again, and kept any form that was over 0.04 eV lower with no O–O or metal–metal bond. A wider search can still find lower ones. A sputtered or ALD film isn't made so, and its structure may differ.", "known_errors": "At 34 sites r²SCAN's search was repeated with twice the effort and another seed. Of their 60 forms, 49 kept their energy within 0.05 eV. Seven came out lower, by up to 0.4 eV (about 30% of r²SCAN's gap), and four higher, by up to 0.75. Forms in five compositions were relaxed again in cells eight times as large, in r²SCAN at the lower cutoff and with no new search. Some bare vacancies then gave their electrons to the band, and fell by 0.4 to 1.5 eV (30% of r²SCAN's gap or more), so the small cell can hold forms that a film wouldn't. They were all three neutral ones whose filled level lay within 0.3 eV of the conduction edge, three of 13 from there to 0.7, and seven of nine at +1 within 0.6, but none of 13 deeper forms. With electrons kept at the defect, 39 levels moved by 0.05 eV (root mean square; 4% of that gap), and 81 formation energies by 0.06, but 20 others, in which more than five atoms move over 0.5 Å, by 0.18 (15%). At the same structures, 16 r²SCAN levels differed in VASP by 0.04 eV, and 40 formation energies by 0.07 (root mean squares; 3 and 5% of the gap). From each method's conduction edge, 29 levels lay on average 0.57 eV higher in r²SCAN than in the RPA with G₀W₀'s edge, and 0.40 higher in HSE06 (19 and 14% of G₀W₀'s gap). DD-PBE0's and HISS's differed from the RPA's by 2 and 5% of it (root mean squares), though their gaps are 17% wider. Those tests were made before starts that rearrange the film were added at −1. With about twice the starts, that form's energy then stayed within 0.05 eV at 11 of 16 sites, fell at two, by up to 0.7 eV (about half of r²SCAN's gap), and rose at three, by up to 0.5. In cells eight times as large, 20 forms with two electrons trapped beside one H were relaxed again too. Five of the nine whose filled level lay over r²SCAN's conduction edge or within 0.3 eV of it gave them to the band, but none of 11 deeper ones. With their electrons kept, their levels moved by 0.05 eV (root mean square; 3% of r²SCAN's gap). ", "lab_check": "We found no measured thermodynamic level or formation energy of this defect in an amorphous film, so those and their trends with composition are unchecked. In crystalline ZnO, r²SCAN makes H on an O site a shallow donor, as is observed. Five of hydrogen's harmonic wavenumbers in crystalline ZnO and In₂O₃ were 5.3% from measured ones in r²SCAN (root mean square, with the stretches' anharmonicity taken out), which just misses our bar of 5%. This defect's two were 8% low and 5% high. HSE06's gap of amorphous InGaZnO₄ is 21% under measured ones, and DD-PBE0's and HISS's are 8 to 9% over.", "cell": {"atoms": "In24 Ga24 Zn24 O96", "side_Å": 13.49, "film's_density_g/cm³": 5.24}, "site": "cell 6, site 159 (In2Ga), an O that was chosen at random, apart from its cell's others", "that_O_in_the_perfect_film": {"its_metals_(and_how_many_O_each_has)": "Ga at 1.82 Å (4 O), In at 2.15 Å (6 O), In at 2.19 Å (5 O)", "Bader_charge_e": -1.3, "electron's_potential_energy_over_the_mean_at_O_eV": 0.5, "atoms_within_3.5_Å_xyz": "O 0.00 0.00 0.00; Ga -1.28 -1.22 0.45; In 1.87 0.15 1.05; In 0.96 -0.37 -1.93; O 2.20 1.22 -0.91; O 2.24 -1.76 0.17; O -2.40 -1.45 -0.98; O -0.47 -2.88 0.75; O -1.97 -0.95 2.14; O 0.29 -2.39 -1.97; O 1.04 -0.09 3.00; O -0.34 0.76 -3.07; Ga 1.00 -3.04 -0.42; O 1.68 2.38 1.53; In 1.34 3.14 -0.47"}, "cell's_gap_eV": {"r²SCAN": 1.4, "HSE06": 2.55, "DD-PBE0": 3.81, "HISS": 3.44, "HSE06, relaxed": 2.63}, "calculated_static_permittivity_in_the_correction": 10.0, "charges": [{"charge": "+1", "starting_structures": "28", "hydrogen_is": "H on metal", "hydrogen": [{"nearest_O_Å": 2.796, "its_metals": "Ga at 1.60 Å (3 O)", "Bader_charge_e": -0.45}], "from_the_chosen_site_Å": 0.35, "film's_change": {"furthest_move": "In by 1.04 Å", "move_over_0.5_Å": "2 In and 1 O", "bonds_broken": "3 In–O, 1 Ga–O and 1 Zn–O", "bonds_made": "5 In–O"}, "atoms_within_3.5_Å_xyz": "H 0.00 0.00 0.00; Ga -0.99 -1.22 0.25; In 2.36 0.18 0.82; In 1.50 -0.55 -2.24; O -2.08 -1.42 -1.22; O -0.13 -2.86 0.47; O 2.45 1.14 -1.11; O -1.72 -1.40 1.91; O 1.41 -0.39 2.54; O 2.46 -1.60 -0.34; O 0.04 0.75 -2.93; O 1.87 2.27 1.42; O 0.59 -2.43 -2.25; Ga 1.29 -3.08 -0.68", "H's_wavenumbers_cm⁻¹": [1736, 705, 603], "formation_energy_eV": {"r²SCAN": 3.11, "HSE06": 3.19, "DD-PBE0": 3.72, "HISS": 3.68, "HSE06, relaxed": 3.21}, "of_which_the_images'_correction_in_r²SCAN_eV": 0.14, "to_add_for_a_free_energy_eV": {"for its H, against 0.05 bar of H₂": {"100 °C": 0.3}, "note": "Those two gases can't be in equilibrium together. In H₂, water sets a far lower potential for O, which wasn't calculated."}}, {"charge": "0", "starting_structures": "10, of which 7 gave electrons to the conduction band", "hydrogen_is": "H on metal", "hydrogen": [{"nearest_O_Å": 2.772, "its_metals": "Ga at 1.61 Å (3 O)", "Bader_charge_e": -0.49}], "trapped_electrons": {"of_the_highest_filled_level": "In with 3 O has 31% (and gains 0.45 e)"}, "from_the_chosen_site_Å": 0.29, "film's_change": {"furthest_move": "In by 2.37 Å", "move_over_0.5_Å": "2 In, 1 Ga, 2 O and 2 Zn", "bonds_broken": "4 In–O and 3 Zn–O", "bonds_made": "2 In–O and 1 Ga–O"}, "trapped_electrons'_Kohn–Sham_level_eV": {"r²SCAN": -0.31, "HSE06": -0.83, "DD-PBE0": -1.87, "HISS": -1.28, "HSE06, relaxed": -0.91}, "formation_energy_eV": {"r²SCAN": 4.73, "HSE06": 4.63, "DD-PBE0": 4.78, "HISS": 5.08, "HSE06, relaxed": 4.64}}, {"charge": "−1", "starting_structures": "66, of which 34 gave electrons to the conduction band, 3 trapped their charge elsewhere in the film and 2 went to another place or bonding", "hydrogen_is": "H on metal", "hydrogen": [{"nearest_O_Å": 2.778, "its_metals": "Ga at 1.62 Å (3 O), In at 2.31 Å (5 O)", "Bader_charge_e": -0.48}], "trapped_electrons": {"of_the_highest_filled_level": "In with 3 O has 22% (and gains 0.64 e), Ga with 4 O has 15% (and gains 0.41 e)", "closest_of_those_metals": "In–Ga at 2.72 Å, against 4.94 in the perfect film"}, "from_the_chosen_site_Å": 0.25, "film's_change": {"furthest_move": "In by 2.01 Å", "move_over_0.5_Å": "3 In, 2 O and 1 Zn", "bonds_broken": "3 In–O, 1 Ga–O and 2 Zn–O", "bonds_made": "2 In–O"}, "atoms_within_3.5_Å_xyz": "H 0.00 0.00 0.00; Ga -1.11 -1.13 0.36; In 2.07 0.33 0.98; In 1.34 -0.49 -2.28; O -1.77 -0.74 2.01; O 2.33 -1.53 -0.13; O -2.22 -1.40 -1.07; O 2.39 1.14 -1.12; O -0.30 -2.78 0.67; O 1.22 -0.29 2.74; O -0.14 0.73 -3.02; O 0.42 -2.36 -2.06; Ga 1.15 -2.97 -0.50; O 1.77 2.49 1.32", "H's_wavenumbers_cm⁻¹": [1646, 743, 680], "trapped_electrons'_Kohn–Sham_level_eV": {"r²SCAN": -0.56, "HSE06": -1.17, "DD-PBE0": -2.25, "HISS": -1.69, "HSE06, relaxed": -1.25}, "formation_energy_eV": {"r²SCAN": 4.35, "HSE06": 4.13, "DD-PBE0": 3.78, "HISS": 4.33, "HSE06, relaxed": 4.1}, "of_which_the_images'_correction_in_r²SCAN_eV": 0.11, "to_add_for_a_free_energy_eV": {"note": "Those two gases can't be in equilibrium together. In H₂, water sets a far lower potential for O, which wasn't calculated."}}], "level_(+1/−1)_from_the_conduction_edge_eV": {"r²SCAN": 0.62, "HSE06": 0.47, "DD-PBE0": 0.03, "HISS": 0.32, "HSE06, relaxed": 0.44}, "stable_charge_at_the_conduction_edge,_before_any_hop": {"r²SCAN": "+1", "HSE06": "+1", "DD-PBE0": "+1", "HISS": "+1", "HSE06, relaxed": "+1"}, "those_methods_agree_on_it": true, "formation_energy_of_this_site's_vacancy_with_no_H,_before_any_settling_elsewhere,_by_charge_eV": {"+2": {"r²SCAN": 4.51, "HSE06": 4.77, "DD-PBE0": 5.87, "HISS": 5.74, "HSE06, relaxed": 4.84}, "0": {"r²SCAN": 4.01, "HSE06": 3.86, "DD-PBE0": 4.0, "HISS": 4.37, "HSE06, relaxed": 3.83}}, "energy_of_filling_it_from_H₂,_for_each_H,_with_electrons_at_the_conduction_edge_eV": {"from charge 0 to +1": {"r²SCAN": -0.9, "HSE06": -0.68, "DD-PBE0": -0.28, "HISS": -0.69, "HSE06, relaxed": -0.62}, "from charge +2 to +1": {"r²SCAN": -1.4, "HSE06": -1.59, "DD-PBE0": -2.15, "HISS": -2.06, "HSE06, relaxed": -1.63}}, "notes": ["At charge 0, in r²SCAN, the highest filled level lies over the conduction edge or within 0.6 eV of it, so in a larger cell the band may take its electrons.", "At charge −1, the film doesn't go back once the defect is undone, but in r²SCAN stays 0.73 eV over where it began."], "note_on_the_runs": "A run of rough relaxations has up to four, with the time of all and the steps of the longest.", "run_times": ["rough r²SCAN relaxations of a search, in our DFT code, 14 runs (168 atoms): 49 to 394 s each on 8 vCPUs (AMD EPYC).", "relaxations with a learned potential, and not DFT, 2 runs (168 atoms): 6 to 7 s each on one shared H100.", "rough r²SCAN relaxations of a search, in our DFT code, 32 runs (168 atoms): 180 to 3,230 s each on 4 vCPUs (AMD EPYC, Intel Xeon).", "r²SCAN relaxation and single point, in our DFT code, 6 runs (168 atoms): 189 to 691 s each on 8 vCPUs (AMD EPYC).", "single points in HSE06, DD-PBE0, HISS, with the search for lower states, in our DFT code, 2 runs (168 atoms): 39 to 57 s each on one H200.", "HSE06 relaxation and single point, in our DFT code, 2 runs (168 atoms): 30 to 34 s each on one H200.", "r²SCAN force constants by finite differences, in our DFT code, 3 runs (168 atoms): 218 to 657 s each on 8 vCPUs (AMD EPYC, Intel Xeon).", "single points in HSE06, DD-PBE0, HISS, with the search for lower states, in our DFT code, 2 runs (168 atoms): 57 to 261 s each on one H100.", "HSE06 relaxation and single point, in our DFT code, 2 runs (168 atoms): 33 to 63 s each on one H100.", "the molecule O₂ in each method, in our DFT code (2 atoms): 46 s on one H200.", "the molecule H₂ in each method, in our DFT code (2 atoms): 47 s on one H200.", "single points in r²SCAN, HSE06, DD-PBE0, HISS, with the search for lower states, in our DFT code (168 atoms): 127 s on one H200.", "single points in HSE06, with the search for lower states, in our DFT code (168 atoms): 37 s on one H200."]}